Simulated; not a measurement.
{"formula": "CsPb2MoF8", "space_group": "P-1", "property": "effective masses", "method": {"name": "r²SCAN+U without spin–orbit coupling or phonons, as the bare bands' conductivity masses, averaged over each edge's carriers at 300 K", "program": "The DFT code and BoltzTraP2 26.3.1"}, "notes": ["A carrier's mass is the harmonic mean over directions.", "The distance to the next band is the least at one k-point, among the states within 0.1 eV of the edge.", "Spin–orbit coupling on its heavy atoms can change the masses markedly.", "The moments are held in their order, which a real crystal may have lost at 300 K. Another order, even of nearly the same energy, can halve or double a heavy mass.", "Values are capped at 50 mₑ. A heavier mass is only rough, and the interpolation's noise can make it far too light.", "These masses can depend strongly on the U, and with the same U two codes differed by a quarter in one of our tests. Real carriers in such a crystal may hop as small polarons, which are left out.", "The remaining notes are on the crystal's structure and ground state.", "The gap in r²SCAN+U may be too narrow, but a U on Mo or W can also open a gap in a crystal that is really a metal.", "r²SCAN+U can choose the wrong magnetic order, or give one to a crystal that really has none."], "caution": "Some of these results are doubtful; see the notes after them.", "values": {"electron_mass_mₑ": 0.87, "electron_masses_by_direction_mₑ": {"at 16° from the normal to the bc plane": 0.65, "at 25° from [1−10]": 0.83, "at 14° from [01−1]": 1.5}, "electron_density_of_states_mass_mₑ": 0.9, "effective_density_of_conduction_states_at_300_K_per_cm3": 2.1e+19, "distance_to_the_next_conduction_band_of_its_spin_eV": 0.47, "hole_mass_mₑ": "over 50", "hole_masses_by_direction_mₑ": {"at 2° from [110]": 19, "at 16° from the normal to the ab plane": "over 50", "at 18° from [1−10]": "over 50"}, "hole_density_of_states_mass_mₑ": 18, "effective_density_of_valence_states_at_300_K_per_cm3": 1.9e+21, "distance_to_the_next_valence_band_of_its_spin_eV": 0.12}, "structure": {"cell": {"a": 4.882, "b": 5.807, "c": 8.033, "alpha": 93.71, "beta": 99.97, "gamma": 98.07}, "sites": [["Cs", "1a", 0, 0, 0], ["Pb", "2i", 0.4586, 0.5105, 0.7463], ["Mo", "1b", 0, 0, 0.5], ["F", "2i", -0.011, 0.7331, 0.3075], ["F", "2i", 0.143, 0.7897, 0.6843], ["F", "2i", 0.379, 0.206, 0.4946], ["F", "2i", 0.4472, 0.7133, 0.0188]], "relaxed_in": "r²SCAN+U (U = 2.7 eV on Mo)", "starting_structure": "a calculated one from the Alexandria database"}, "ground_state": {"method": "r²SCAN+U", "program": "dft", "energy_above_hull_meV_per_atom": 67, "magnetic_order": "antiferromagnetic"}, "notes_on_the_results": {"notes": ["Holes: 18.9 mₑ at 2° from [110], 280 at 16° from the normal to the ab plane and 1300 at 18° from [1−10], with a harmonic mean of 52. Their density-of-states mass, with all bands and valleys, is 17.7 mₑ. At the edge's own wavevector, the next band of its spin lies 0.23 eV lower. Among the states within 0.1 eV of the edge, that vertical distance falls to about 0.12 eV.", "The magnetic cell is twice as large as the crystal's primitive cell. That folds the bands, so the next band can be the same one, brought from another wavevector.", "The remaining notes are on the crystal's structure and ground state.", "Started from a learned potential's guess instead, DFT relaxes the crystal into another form, with space group P-1 and 18.21 Å³ per atom, which is 32 meV per atom lower, and which the energy above the hull doesn't count."], "on_the_method": {"known_error": "We have no test on magnets or on bands as narrow as its holes', whose masses depend strongly on the functional and the U, and whose real carriers often hop as small polarons."}}, "run_times": {"this_property": ["r²SCAN+U single point with band energies, 5 runs (24 atoms, 96 k-points, spin-polarised): from 61 s (bands at 62 k-points) to 3.0 min (bands at 320 k-points) on 16 vCPUs (Intel Xeon), summing to 10 min.", "BoltzTraP2, band interpolation and Boltzmann transport (24 atoms, 10 bands, 581 irreducible k-points): 6 s on 4 vCPUs (Intel Xeon).", "Together these used 2.8 vCPU-hours."]}}